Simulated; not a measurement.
{"formula": "Sr2AlO4", "space_group": "I4/mmm", "property": "electric field gradients and quadrupole couplings", "method": {"name": "r²SCAN", "program": "dft", "known_error": "In our tests on 74 crystals, none a known magnet or with a U, 83 quadrupole couplings lay typically 10% from the measured ones, but small ones can be far off, and in four salts with nearly degenerate d orbitals Fe's Mössbauer splittings were mostly 1.6 to 3 times too large."}, "notes": ["The gradients are for atoms at rest. Vzz is the tensor's principal value of largest size. A coupling is the size of eQVzz/h, for the isotope's tabulated quadrupole moment Q (Stone, IAEA, INDC(NDS)-0833, 2021). A site's number counts its element's sites in the structure's order.", "The gradients are those of the magnetic state, whose order, uneven filling of the orbitals or slight distortion can give a site a gradient or an asymmetry that the structure's symmetry forbids. Where it makes a site's atoms differ, the largest is given. An NQR line leaves out the hyperfine field of that order, which would split it.", "The remaining notes are on the crystal's structure and ground state.", "Without a U, r²SCAN can turn an insulating oxide or halide with moments into a metal.", "r²SCAN can give a metal moments that are too large, or that the real one lacks, and can choose the wrong order."], "caution": "Some of these results are doubtful; see the notes after them.", "values": {"sites": {"Sr": {"Vzz_1e21_V_per_m2": -2.01, "asymmetry": 0.0, "isotope": "87Sr", "quadrupole_coupling_size_MHz": 14.8, "highest_NQR_line_MHz": 2.47}, "Al": {"Vzz_1e21_V_per_m2": -0.39, "asymmetry": 0.0, "Vzz_axis": "along c (towards a neighbouring O)", "isotope": "27Al", "quadrupole_coupling_size_MHz": 1.38, "highest_NQR_line_MHz": 0.413}, "O1": {"Vzz_1e21_V_per_m2": -4.05, "asymmetry": 0.99, "isotope": "17O", "quadrupole_coupling_size_MHz": 2.51, "highest_NQR_line_MHz": 0.665}, "O2": {"Vzz_1e21_V_per_m2": -0.76, "asymmetry": 0.0, "isotope": "17O", "quadrupole_coupling_size_MHz": 0.473, "highest_NQR_line_MHz": 0.142}}}, "structure": {"cell": {"a": 3.804, "c": 12.439}, "sites": [["Sr", "4e", 0, 0, 0.3574], ["Al", "2a", 0, 0, 0], ["O", "4c", 0, 0.5, 0], ["O", "4e", 0, 0, 0.1548]], "relaxed_in": "r²SCAN", "starting_structure": "a calculated one from the Alexandria database"}, "ground_state": {"method": "r²SCAN", "program": "dft", "energy_above_hull_meV_per_atom": 60, "magnetic_order": "ferromagnetic"}, "notes_on_the_results": {"notes": ["By Löwdin's projections, Al's p orbital along the axis of Vzz holds 0.45 electrons, and the two across it 0.44 each on average. These counts move charge from anions to cations, so they compare only between sites with like neighbours, and to about 0.03 electron. In our tests an imbalance of under 0.2 electron followed the gradient poorly.", "At Sr, O1 and O2, a coarser mesh of k-points may change the gradient by up to a quarter, or by 0.04 × 10²¹ V/m² where it is small.", "Where the asymmetry is near 1, Vzz's sign and axis say little."]}, "run_times": {"this_property": ["r²SCAN single point with electric field gradients, 2 runs (7 atoms, spin-polarised): 13 s (2,304 k-points) and 25 s (4,608 k-points) on 16 vCPUs (AMD EPYC).", "r²SCAN single point (7 atoms, 972 k-points, spin-polarised): 21 s on 4 vCPUs (AMD EPYC).", "Together these used 12 vCPU-minutes."]}}